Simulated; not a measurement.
{"title": "Zr dissolved in TaSi₂", "series": ["Guests in TaSi₂, on the Si site", "Guests in TaSi₂, on the Ta site", "Zr in silicides, on a metal's site", "Zr in silicides, on a non-metal's site"], "method": "Plane-wave PAW DFT in our DFT code, in a neutral periodic cell of the ideal crystal, of fixed size, at 0 K, with no zero-point energy or spin–orbit coupling. The learned potentials PET-MAD-S 1.6 and PET-OMat-S 1.0 proposed starting structures, and give none of the values. r²SCAN relaxed them with quicker settings: a 2×2×2 k-mesh, a smearing of 0.2 eV, coarser grids, larger cores for a host's late metals, and plane waves that fade out around 390 eV. r²SCAN's energies are single points at those structures, on a 5×5×5 mesh (interpolated from a coarser one) with that cutoff at 390 eV and a search for lower electronic and magnetic states, and are extrapolated from a smearing of 0.1 eV to none. PBEsol, RPBE and optB86b-vdW gave single points on the coarse mesh, with spin only where r²SCAN has moments and with those structures stretched to each one's own lattice, and take r²SCAN's correction for the mesh. Tantalum has 13 valence electrons.", "definitions": "A solution energy is that of putting one guest atom in the crystal, and is positive where that costs energy. The guest comes from hexagonal close-packed Zr. A removed host atom goes to a reservoir at either of two limits. Each is where the host meets that pure element (body-centred cubic Ta; diamond-cubic Si) or, if that comes first, where the other element's vacancies cost nothing. Each method has its own limits, which are named as in r²SCAN. These are outer bounds, which ignore antisites, the host's other compounds and any that the guest would form. A relaxation volume is by how much the defect would swell the crystal at a fixed shape (which the bulk modulus also assumes), from the cell's pressure. The strain energy is roughly what that swelling would take off the solution energy, and hasn't been taken off. A route's highest saddle includes the making of any vacancy, and so is its activation energy in equilibrium, along its easiest direction. Routes and sites that aren't listed aren't compared, and may be lower.", "known_errors": "These solution energies haven't been checked against measurements. In compounds, activation energies were on average 51% off the measured ones, and 9 of 10 were too high. That misses our mark for the values. In tests, a final mesh 1.6 times as dense moved 9 solution energies by 0.03 eV on average (0.9% of their size, and 0.06 eV at most). Cells of twice the size moved 15 solution energies by 0.05 eV on average (1.4% of their size, and 0.19 eV at most). VASP in our DFT code's place moved 9 solution energies by 0.01 eV on average (0.3% of their size, and 0.03 eV at most).", "doubts": ["Some of these results are doubtful; see the notes after them."], "host": {"name": "TaSi₂", "structure": "CrSi₂ type", "space_group": "P6_222 (180)", "r²SCAN lattice constants, Å": [4.777, 4.777, 6.556], "r²SCAN bulk modulus, GPa": 196, "supercell": "162 sites, at least 13.11 Å from their images", "formation energy, eV per atom": {"r²SCAN": -0.46, "PBEsol": -0.58, "RPBE": -0.44, "optB86b-vdW": -0.45}, "r²SCAN mean Bader charges, e": {"Ta": 0.94, "Si": -0.47}, "r²SCAN chemical potentials, in eV from the pure elements'": {"Ta-rich": {"Ta": 0.0, "Si": -0.69}, "Si-rich": {"Ta": -1.38, "Si": 0.0}}}, "sites": {"on the Ta site": {"solution energy, eV": {"against pure Ta": {"r²SCAN": -0.08, "PBEsol": -0.2, "RPBE": -0.2, "optB86b-vdW": -0.27}, "Ta-rich": {"r²SCAN": -0.08, "PBEsol": -0.2, "RPBE": -0.2, "optB86b-vdW": -0.27}, "Si-rich": {"r²SCAN": -1.46, "PBEsol": -1.94, "RPBE": -1.53, "optB86b-vdW": -1.63}}, "agreement": "r²SCAN, PBEsol, RPBE and optB86b-vdW put its value against pure Ta from -0.27 to -0.08 eV, a spread of 238% of r²SCAN's value.", "in r²SCAN": {"guest's nearest atoms' distances, Å": {"Si": [2.64, 2.64, 2.64, 2.64, 2.75, 2.75, 2.75, 2.75, 2.86, 2.86], "Ta": [3.24, 3.24, 3.24, 3.24]}, "guest's Bader charge, e": 1.32, "guest's Bader volume, Å³": 12.5, "guest's moment, μB": 0.0, "relaxation volume, Å³": 5.6, "those distances in the perfect crystal, Å": {"Si": [2.6, 2.6, 2.6, 2.6, 2.72, 2.72, 2.72, 2.72, 2.83, 2.83], "Ta": [3.24, 3.24, 3.24, 3.24]}, "guest's distance from the site, Å": 0.0, "largest move of a host atom, Å": 0.04, "strain energy of the fixed cell, eV": 0.01, "atoms around the guest (x y z from it, Å)": "Si -1.26 -0.67 2.22; Si 1.26 0.67 2.22; Si 1.27 -0.67 -2.22; Si -1.27 0.67 -2.22; Si 2.42 -1.32 0.00; Si -2.42 1.32 0.00; Si -2.42 -1.32 0.00; Si 2.42 1.32 0.00; Si 0.00 2.86 0.00; Si 0.00 -2.86 0.00; Ta -1.19 2.07 2.19; Ta 1.19 -2.07 2.19; Ta -1.19 -2.07 -2.19; Ta 1.19 2.07 -2.19"}}, "on the Si site": {"solution energy, eV": {"against pure Si": {"r²SCAN": 2.03, "PBEsol": 2.16, "RPBE": 1.91, "optB86b-vdW": 1.85}, "Ta-rich": {"r²SCAN": 1.34, "PBEsol": 1.28, "RPBE": 1.24, "optB86b-vdW": 1.17}, "Si-rich": {"r²SCAN": 2.03, "PBEsol": 2.16, "RPBE": 1.91, "optB86b-vdW": 1.85}}, "agreement": "r²SCAN, PBEsol, RPBE and optB86b-vdW put its value against pure Si from 1.85 to 2.16 eV, a spread of 15% of r²SCAN's value.", "in r²SCAN": {"guest's nearest atoms' distances, Å": {"Si": [2.68, 2.68, 2.78, 2.78, 2.79, 3.17, 3.17, 3.2, 3.2], "Ta": [2.74, 2.74, 2.84, 2.85, 2.85]}, "guest's Bader charge, e": 1.22, "guest's Bader volume, Å³": 12.8, "guest's moment, μB": 0.0, "relaxation volume, Å³": 12.6, "those distances in the perfect crystal, Å": {"Si": [2.55, 2.55, 2.62, 2.83, 2.83, 3.15, 3.15], "Ta": [2.6, 2.6, 2.72, 2.72, 2.83]}, "guest's distance from the site, Å": 0.1, "largest move of a host atom, Å": 0.17, "strain energy of the fixed cell, eV": 0.04, "atoms around the guest (x y z from it, Å)": "Si -1.29 0.64 2.27; Si -0.09 -1.43 -2.27; Ta 1.21 -0.76 2.33; Ta -0.05 1.43 -2.34; Si 2.42 -1.35 0.04; Si 0.04 2.78 -0.04; Si -2.42 -1.40 0.00; Ta 2.46 1.42 0.00; Ta -0.04 -2.85 -0.04; Ta -2.49 1.39 0.04; Si -1.19 -1.99 2.15; Si -2.32 -0.04 -2.16; Si 2.34 -0.04 -2.17; Si 1.14 2.05 2.17"}}}, "compared": {"Ta-rich": {"lowest of these sites": {"r²SCAN": "Ta site", "PBEsol": "Ta site", "RPBE": "Ta site", "optB86b-vdW": "Ta site"}, "each route's highest saddle over the guest on its lowest site, eV": {"by Ta vacancies": {"r²SCAN": 9.01, "PBEsol": 8.83, "RPBE": 8.27, "optB86b-vdW": 8.43}}}, "Si-rich": {"lowest of these sites": {"r²SCAN": "Ta site", "PBEsol": "Ta site", "RPBE": "Ta site", "optB86b-vdW": "Ta site"}, "each route's highest saddle over the guest on its lowest site, eV": {"by Ta vacancies": {"r²SCAN": 7.63, "PBEsol": 7.08, "RPBE": 6.94, "optB86b-vdW": 7.07}}}}, "notes_on_the_results": {"doubts": ["The route by Ta vacancies has doubts, which its own record lists."]}, "run_times": ["r²SCAN relaxation of the perfect supercell, in our DFT code (162 atoms): 145 s on 16 vCPUs (AMD EPYC).", "r²SCAN single points at the full cutoff, on the fine mesh with a search for lower electronic states, and on the coarse mesh, in our DFT code, 3 runs (162 atoms): 557 to 712 s each on 32 vCPUs (AMD EPYC).", "single points in PBEsol, RPBE, optB86b-vdW, in our DFT code, 3 runs (162 atoms): 196 to 568 s each on 8 vCPUs (AMD EPYC, Intel Xeon).", "relaxations of a reference crystal or molecule in each functional, in our DFT code, 8 runs (1 to 9 atoms): 5 to 43 s each on 8 vCPUs (AMD EPYC).", "a search for single sites' forms with the learned potential PET-OMat-S 1.0, which only proposes structures, 2 runs (162 atoms): 60 to 86 s each on 4 vCPUs (AMD EPYC, Intel Xeon).", "r²SCAN relaxations of one site, in our DFT code, 2 runs (162 atoms): 163 to 313 s each on 8 vCPUs (AMD EPYC, Intel Xeon)."]}